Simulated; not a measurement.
{"formula": "Rb2USnS4", "space_group": "P2/m", "property": "band gap", "method": {"name": "HSE06, without phonons or spin–orbit coupling", "program": "dft", "known_error": "We have no test on such magnets, and in our tests on four magnetic dioxides of actinides HSE06 missed the measured gap by 0.3 eV on average."}, "notes": ["Whether the gap is direct is judged in the zone of the magnetic cell, which is twice as large as the crystal's primitive cell and folds its bands.", "Spin–orbit coupling, which is left out, splits a partly filled f shell, and may change this gap markedly.", "The remaining notes are on the crystal's structure and ground state.", "A partly filled 5f shell has several states in r²SCAN, and a calculation can end in one that is up to 0.1 eV per atom above the lowest, with another gap and another ranking of the magnetic orders.", "The ground state's moments on uranium are the spins alone, without the orbital moments that spin–orbit coupling brings. The real moments on uranium, and their order, may be quite different, or they may vanish.", "r²SCAN puts the filled 5f levels of uranium too high and the empty ones too low, so the real gap may be much wider than r²SCAN's.", "r²SCAN+rVV10 can choose the wrong magnetic order, or give one to a crystal that really has none."], "values": {"band_gap_eV": 1.97, "gap_type": "indirect", "least_direct_gap_eV": 2.06, "band_gap_with_spin_orbit_eV": null}, "structure": {"cell": {"a": 7.293, "b": 4.161, "c": 7.824, "beta": 107.29}, "sites": [["Rb", "1a", 0, 0, 0], ["Rb", "1e", 0.5, 0.5, 0], ["U", "1f", 0, 0.5, 0.5], ["Sn", "1g", 0.5, 0, 0.5], ["S", "2m", 0.2177, 0, 0.6934], ["S", "2n", 0.2453, 0.5, 0.3052]], "relaxed_in": "r²SCAN+rVV10", "starting_structure": "a calculated one from the Alexandria database"}, "ground_state": {"method": "r²SCAN+rVV10", "program": "dft", "energy_above_hull_meV_per_atom": 3, "band_gap_eV": 0.72, "band_gap_with_spin_orbit_eV": 0.67, "magnetic_order": "antiferromagnetic"}, "notes_on_the_results": {"notes": ["HSE06 with spin–orbit coupling isn't set up here for magnets. The change that the coupling makes in r²SCAN+rVV10 would leave a gap of 1.91 eV, but what it does to this partly filled shell there needn't hold in HSE06."]}, "run_times": {"this_property": ["HSE06 single point with band energies, 2 runs (16 atoms, 18 k-points, bands at 8 k-points, spin-polarised): 12 to 34 min each on 16 vCPUs (Intel Xeon).", "PBEsol+U single point, 2 runs (16 atoms, 6 k-points, spin-polarised): 26 to 86 s each on 4 vCPUs (Intel Xeon).", "PBEsol+U search for the lowest filling of the orbitals (16 atoms, 6 k-points, spin-polarised, light settings): 7.2 min on 4 vCPUs (Intel Xeon).", "Together these used 13 vCPU-hours."]}}